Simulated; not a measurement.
{"formula": "Sc2NiCuGa4", "space_group": "Amm2", "property": "surface energy and work function", "of": {"face": "(1 0 0)", "termination": "half a plane of ScCu, with Ga at 1.29 Å beneath it as cut"}, "method": {"name": "r²SCAN on a slab", "program": "dft", "known_error": "In our r²SCAN tests, work functions were 0.2 eV too low on average and up to 0.7 (37 faces of 16 crystals), and five elements' mean surface energies within 21% of measurement; compounds' are untested."}, "notes": ["The surface stress is rough: in our test on one face of a metal, it went from 0.8 to 1.9 N/m with the mesh and the thickness.", "The cut leaves half of one plane on each side, and a face that ends in a whole plane can have very different values.", "The cut breaks 25.7 Sc–Ga (2.85 to 3.16 Å), 15.4 Cu–Ga (2.47 to 2.50 Å), 5.1 Ga–Ga (2.58 Å), 5.1 Sc–Cu (2.90 Å) and 5.1 Sc–Sc (3.52 Å) bonds per nm², for the two new faces together.", "The slab is bare and stoichiometric. A learned potential (PET-OMat) chose its cut and starting positions, from which r²SCAN relaxed it. A reconstruction may have been missed, and no other thickness was tried."], "structure": {"cell": {"a": 6.37, "b": 4.07, "c": 9.568}, "sites": [["Sc", "2a", 0, 0, 0], ["Sc", "2b", 0.5, 0, 0.156], ["Ni", "2a", 0, 0, 0.2816], ["Cu", "2b", 0.5, 0, 0.8714], ["Ga", "4c", 0.1973, 0, 0.7103], ["Ga", "4c", 0.2972, 0, 0.4425]], "relaxed_in": "r²SCAN", "starting_structure": "a calculated one from the Open Quantum Materials Database", "slab": {"atoms": 32, "thickness_A": 12.7, "surface_cell": {"a": 5.2, "b": 7.76, "gamma": 75.0}}}, "values": {"surface_energy_J_per_m2": 1.79, "work_function_eV": 3.73, "tensile_surface_stress_averaged_over_directions_N_per_m": 1.3, "outer_atoms_move_out_from_slab_middle_A": {"Sc": -0.39, "Cu": -0.38}}, "ground_state": {"method": "r²SCAN", "program": "dft", "energy_above_hull_meV_per_atom": 0, "magnetic_order": "none"}, "notes_on_the_results": {"notes": ["Another cut of this face gives 1.66 J/m², as the mean of its two sides."]}, "run_times": {"this_property": ["The learned potential PET-OMat, first guess at the structure, which DFT may not use (8 atoms): 7 s on 4 vCPUs (AMD EPYC).", "The learned potential PET-OMat, screening and relaxations of candidate slabs, 3 runs (at most 112 atoms): from 39 s (1 face) to 3.4 min (13 faces) on 16 vCPUs (AMD EPYC), summing to 4.7 min.", "r²SCAN relaxation in a fixed cell, 6 runs (cell with vacuum): from 19 s (24 atoms, 54 k-points, 5 steps) to 2.6 min (48 atoms, 27 k-points, 5 steps) on 16 vCPUs, summing to 6.8 min.", "r²SCAN single point, 11 runs: from 21 s (8 atoms, 2,156 k-points) to 3.4 min (48 atoms, 56 k-points, cell with vacuum) on 16 vCPUs (Intel Xeon), summing to 18 min.", "Together these used 7.8 vCPU-hours.", "These runs were for 6 cuts of its faces together."]}}